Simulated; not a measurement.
{"formula": "La3IrSe2", "space_group": "Fddd", "property": "band gap", "method": {"name": "HSE06, without phonons or spin–orbit coupling", "program": "dft", "known_error": "In our tests HSE06 closed several narrow gaps, of up to 0.3 eV, and an optical one of 0.75 eV. A zero can also be false where the real crystal has a lower symmetry."}, "notes": ["The calculation keeps the crystal's symmetry, so it could miss a gap that needs orbitals or charges to order, or atoms to pair."], "structure": {"origin_choice": 2, "cell": {"a": 8.614, "b": 12.412, "c": 25.272}, "sites": [["La", "16e", 0.347, 0.125, 0.125], ["La", "32h", 0.1104, 0.3707, 0.2137], ["Ir", "16g", 0.125, 0.125, 0.0409], ["Se", "16g", 0.125, 0.125, 0.378], ["Se", "16g", 0.125, 0.125, 0.5456]], "relaxed_in": "r²SCAN+rVV10", "starting_structure": "a calculated one from the Alexandria database"}, "values": {"band_gap_eV": 0.0, "band_gap_with_spin_orbit_eV": null}, "ground_state": {"method": "r²SCAN+rVV10", "program": "dft", "energy_above_hull_meV_per_atom": 6, "band_gap_eV": 0.0, "band_gap_with_spin_orbit_eV": 0.0, "magnetic_order": "none"}, "notes_on_the_results": {"notes": ["HSE06 with spin–orbit coupling wasn't run, since so plain a metal would have no gap with it either."]}, "run_times": {"this_property": ["HSE06 single point with band energies (24 atoms, 25 k-points, bands at 10 k-points): 91 s on 32 vCPUs (Intel Xeon).", "HSE06 single point (24 atoms, 25 k-points): 61 s on 32 vCPUs (Intel Xeon).", "Together these used 81 vCPU-minutes."]}}